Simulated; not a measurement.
{"material": "amorphous Ga₀.₅Si₀.₅O₁.₅N₀.₁₇ on GaN", "family": "amorphous insulators on GaN and silicon carbide", "design": {"channel": "GaN", "host": "Si", "guest": "Ga", "share": 0.5, "nitrogen": 0.1}, "what": "one periodic stack of amorphous Ga₀.₅Si₀.₅O₁.₅N₀.₁₇ and GaN(0001), with two interfaces", "formula": "Ga144H18N128O81Si24", "method": "Quenched from the melt with the learned potential PET-MAD, and partly relaxed in r²SCAN with the channel's inner planes held. The barriers use this stack's line-up, HSE06 edges for the channel, and dielectric-dependent PBE0 edges for the vibrating glass. The channel is two mirrored halves, whose backs are capped with hydrogen and face each other across a gap.", "check_against_measurements": {"summary": "Barriers for holes were compared with 18 photoemission values from three groups, mostly of simple oxides on GaN. A change of insulator within one group's values was 0.63 eV off, against 1.03 eV for predicting no change, but among the metal oxides alone it was hardly better than predicting no change. Barriers for electrons failed the same check (1.6 eV off, no better than no change), and oxynitrides, the interface's own dipole and the other properties are unchecked.", "properties": {"barrier for holes": {"bar": "missed, with an error in a change of 0.63 eV, where 0.5 was allowed and predicting no change gives 1.03", "least_change_taken_as_resolved": "0.65 eV"}}, "failed": {"barrier for electrons": "an error in a change of 1.63 eV, against a bar of 0.50 and 1.60 for predicting no change"}}, "known_limit": "Against 12 measured cases on GaN and SiC, ten of this method's conduction edges were within about 0.8 eV, as often high as low. MgO's was about 3 eV too low, and that of an oxide of Al and Ti 1.5 eV too high. So a change in the barrier for electrons between insulators was no better than predicting none.", "caveats": ["By our own rule, a cell is partly crystallised if its cations' strongest Bragg peak is over half a perfect crystal's. Glassy ones have 0.15 to 0.4 of it, and some lie between.", "The hybrid's gaps of these glasses can miss those of real films by about 2 eV either way. Silica's is 9.9 eV against a measured 8.9 (Afanas'ev and Stesmans, 2000), and MgO's barriers on GaN are 2.3 eV for holes and 0.1 for electrons, against a measured 1.2 and 2.8 (Supardan and colleagues, 2019)."], "against_photoemission": "This very pair wasn't compared. In the check's Ga₂O₃ on GaN, the insulator's conduction edge over the channel's valence edge is 0.38 eV below one group's measured value, and the barrier for holes is within 0.1 eV of one group's measured value. In the check's SiO₂ on GaN, the barrier for holes is within 0.1 eV of the median of 2 series of measurements (whose values span 1.2 eV). Nitrogen moves the valence edge, and this design may miss by another amount.", "quench_ps": 13.8, "partly_crystallised": false, "strongest_bragg_peak_of_the_cations": 0.201, "barriers_ev": {"electrons": 2.011, "holes": 1.191}, "r2scan_gap_at_one_k_point_ev": 1.356, "largest_force_left_ev_angstrom": 0.022, "structure_from_learned_potential": {"lattice_angstrom": [[9.567, 5.524, 0.0], [-9.567, 5.524, 0.0], [0.0, 0.0, 47.927]], "sites_fractional": [["Ga", 0.9978, 0.4929, 0.5869], ["Ga", 0.1681, 0.8315, 0.5836], ["Ga", 0.9971, 0.9935, 0.5837], ["Ga", 0.1672, 0.3349, 0.5866], ["Ga", 0.3332, 0.668, 0.5836], ["Ga", 0.3312, 0.1617, 0.5858], ["Ga", 0.4976, 0.5003, 0.5832], ["Ga", 0.6672, 0.8361, 0.5871], ["Ga", 0.4971, 0.9967, 0.5875], ["Ga", 0.663, 0.3317, 0.5827], ["Ga", 0.8332, 0.6613, 0.5843], ["Ga", 0.8344, 0.1627, 0.5808], ["N", 0.1613, 0.6581, 0.5715], ["N", 0.3354, 0.0019, 0.571], ["N", 0.1645, 0.1656, 0.5738], ["N", 0.3309, 0.4979, 0.5717], ["N", 0.5026, 0.8337, 0.5719], ["N", 0.4956, 0.3315, 0.571], ["N", 0.6669, 0.6671, 0.5733], ["N", 0.8318, 0.9935, 0.57], ["N", 0.6655, 0.1646, 0.5727], ["N", 0.8342, 0.4951, 0.5718], ["N", 0.9973, 0.8289, 0.571], ["N", 0.0027, 0.3335, 0.5716], ["Ga", 0.1655, 0.6651, 0.5311], ["Ga", 0.3342, 0.0007, 0.5311], ["Ga", 0.1667, 0.1669, 0.5318], ["Ga", 0.3325, 0.4997, 0.5309], ["Ga", 0.5011, 0.8342, 0.5315], ["Ga", 0.4987, 0.3327, 0.5306], ["Ga", 0.6671, 0.6679, 0.5316], ["Ga", 0.8328, 0.9979, 0.5302], ["Ga", 0.6651, 0.1654, 0.5312], ["Ga", 0.8346, 0.4997, 0.5309], ["Ga", 0.0001, 0.8329, 0.5307], ["Ga", 0.0016, 0.3349, 0.5309], ["N", 0.0, 0.5, 0.5179], ["N", 0.1667, 0.8333, 0.5179], ["N", 0.0, 0.0, 0.5179], ["N", 0.1667, 0.3333, 0.5179], ["N", 0.3333, 0.6667, 0.5179], ["N", 0.3333, 0.1667, 0.5179], ["N", 0.5, 0.5, 0.5179], ["N", 0.6667, 0.8333, 0.5179], ["N", 0.5, 0.0, 0.5179], ["N", 0.6667, 0.3333, 0.5179], ["N", 0.8333, 0.6667, 0.5179], ["N", 0.8333, 0.1667, 0.5179], ["Ga", 0.0, 0.5, 0.477], ["Ga", 0.1667, 0.8333, 0.477], ["Ga", 0.0, 0.0, 0.477], ["Ga", 0.1667, 0.3333, 0.477], ["Ga", 0.3333, 0.6667, 0.477], ["Ga", 0.3333, 0.1667, 0.477], ["Ga", 0.5, 0.5, 0.477], ["Ga", 0.6667, 0.8333, 0.477], ["Ga", 0.5, 0.0, 0.477], ["Ga", 0.6667, 0.3333, 0.477], ["Ga", 0.8333, 0.6667, 0.477], ["Ga", 0.8333, 0.1667, 0.477], ["N", 0.1667, 0.6667, 0.4637], ["N", 0.3333, 1.0, 0.4637], ["N", 0.1667, 0.1667, 0.4637], ["N", 0.3333, 0.5, 0.4637], ["N", 0.5, 0.8333, 0.4637], ["N", 0.5, 0.3333, 0.4637], ["N", 0.6667, 0.6667, 0.4637], ["N", 0.8333, 1.0, 0.4637], ["N", 0.6667, 0.1667, 0.4637], ["N", 0.8333, 0.5, 0.4637], ["N", 0.0, 0.8333, 0.4637], ["N", 1.0, 0.3333, 0.4637], ["Ga", 0.1667, 0.6667, 0.4229], ["Ga", 0.3333, 1.0, 0.4229], ["Ga", 0.1667, 0.1667, 0.4229], ["Ga", 0.3333, 0.5, 0.4229], ["Ga", 0.5, 0.8333, 0.4229], ["Ga", 0.5, 0.3333, 0.4229], ["Ga", 0.6667, 0.6667, 0.4229], ["Ga", 0.8333, 1.0, 0.4229], ["Ga", 0.6667, 0.1667, 0.4229], ["Ga", 0.8333, 0.5, 0.4229], ["Ga", 0.0, 0.8333, 0.4229], ["Ga", 1.0, 0.3333, 0.4229], ["N", 0.0, 0.5, 0.4095], ["N", 0.1667, 0.8333, 0.4095], ["N", 0.0, 0.0, 0.4095], ["N", 0.1667, 0.3333, 0.4095], ["N", 0.3333, 0.6667, 0.4095], ["N", 0.3333, 0.1667, 0.4095], ["N", 0.5, 0.5, 0.4095], ["N", 0.6667, 0.8333, 0.4095], ["N", 0.5, 0.0, 0.4095], ["N", 0.6667, 0.3333, 0.4095], ["N", 0.8333, 0.6667, 0.4095], ["N", 0.8333, 0.1667, 0.4095], ["Ga", 0.0, 0.5, 0.3687], ["Ga", 0.1667, 0.8333, 0.3687], ["Ga", 0.0, 0.0, 0.3687], ["Ga", 0.1667, 0.3333, 0.3687], ["Ga", 0.3333, 0.6667, 0.3687], ["Ga", 0.3333, 0.1667, 0.3687], ["Ga", 0.5, 0.5, 0.3687], ["Ga", 0.6667, 0.8333, 0.3687], ["Ga", 0.5, 0.0, 0.3687], ["Ga", 0.6667, 0.3333, 0.3687], ["Ga", 0.8333, 0.6667, 0.3687], ["Ga", 0.8333, 0.1667, 0.3687], ["N", 0.1667, 0.6667, 0.3553], ["N", 0.3333, 1.0, 0.3553], ["N", 0.1667, 0.1667, 0.3553], ["N", 0.3333, 0.5, 0.3553], ["N", 0.5, 0.8333, 0.3553], ["N", 0.5, 0.3333, 0.3553], ["N", 0.6667, 0.6667, 0.3553], ["N", 0.8333, 1.0, 0.3553], ["N", 0.6667, 0.1667, 0.3553], ["N", 0.8333, 0.5, 0.3553], ["N", 0.0, 0.8333, 0.3553], ["N", 1.0, 0.3333, 0.3553], ["H", 0.3333, 1.0, 0.334], ["H", 0.1667, 0.1667, 0.334], ["H", 0.3333, 0.5, 0.334], ["H", 0.5, 0.8333, 0.334], ["H", 0.6667, 0.6667, 0.334], ["H", 0.6667, 0.1667, 0.334], ["H", 0.8333, 0.5, 0.334], ["H", 0.0, 0.8333, 0.334], ["H", 1.0, 0.3333, 0.334], ["Ga", 0.0071, 0.5071, 0.001], ["Ga", 0.1763, 0.8531, 0.9988], ["Ga", 0.9966, 0.9992, 0.9984], ["Ga", 0.1628, 0.3279, 0.9992], ["Ga", 0.3362, 0.666, 0.0013], ["Ga", 0.3308, 0.1621, 0.9973], ["Ga", 0.5029, 0.4981, 0.0004], ["Ga", 0.6641, 0.8334, 0.0013], ["Ga", 0.5044, 0.0068, 0.0001], ["Ga", 0.6699, 0.3356, 0.0012], ["Ga", 0.8345, 0.6698, 0.0014], ["Ga", 0.835, 0.1708, 0.0004], ["N", 0.1727, 0.6785, 0.0119], ["N", 0.3418, 0.0074, 0.0146], ["N", 0.1646, 0.1608, 0.0127], ["N", 0.3331, 0.4954, 0.0131], ["N", 0.4989, 0.8362, 0.0136], ["N", 0.5016, 0.3325, 0.0133], ["N", 0.6677, 0.6684, 0.0139], ["N", 0.8331, 0.0025, 0.0129], ["N", 0.6712, 0.1711, 0.0146], ["N", 0.8377, 0.5043, 0.0133], ["N", 0.0022, 0.8363, 0.0127], ["N", 0.0007, 0.3377, 0.0134], ["Ga", 0.1679, 0.6694, 0.0538], ["Ga", 0.3348, 0.0017, 0.0544], ["Ga", 0.1669, 0.1653, 0.0534], ["Ga", 0.3331, 0.4984, 0.054], ["Ga", 0.4998, 0.8344, 0.0544], ["Ga", 0.4995, 0.3323, 0.0539], ["Ga", 0.6665, 0.6665, 0.0546], ["Ga", 0.8341, 0.0007, 0.054], ["Ga", 0.6671, 0.167, 0.0546], ["Ga", 0.8336, 0.5002, 0.0544], ["Ga", 0.001, 0.8345, 0.0538], ["Ga", 0.0001, 0.3335, 0.0542], ["N", 0.0, 0.5, 0.0675], ["N", 0.1667, 0.8333, 0.0675], ["N", 0.0, 0.0, 0.0675], ["N", 0.1667, 0.3333, 0.0675], ["N", 0.3333, 0.6667, 0.0675], ["N", 0.3333, 0.1667, 0.0675], ["N", 0.5, 0.5, 0.0675], ["N", 0.6667, 0.8333, 0.0675], ["N", 0.5, 0.0, 0.0675], ["N", 0.6667, 0.3333, 0.0675], ["N", 0.8333, 0.6667, 0.0675], ["N", 0.8333, 0.1667, 0.0675], ["Ga", 0.0, 0.5, 0.1084], ["Ga", 0.1667, 0.8333, 0.1084], ["Ga", 0.0, 0.0, 0.1084], ["Ga", 0.1667, 0.3333, 0.1084], ["Ga", 0.3333, 0.6667, 0.1084], ["Ga", 0.3333, 0.1667, 0.1084], ["Ga", 0.5, 0.5, 0.1084], ["Ga", 0.6667, 0.8333, 0.1084], ["Ga", 0.5, 0.0, 0.1084], ["Ga", 0.6667, 0.3333, 0.1084], ["Ga", 0.8333, 0.6667, 0.1084], ["Ga", 0.8333, 0.1667, 0.1084], ["N", 0.1667, 0.6667, 0.1217], ["N", 0.3333, 1.0, 0.1217], ["N", 0.1667, 0.1667, 0.1217], ["N", 0.3333, 0.5, 0.1217], ["N", 0.5, 0.8333, 0.1217], ["N", 0.5, 0.3333, 0.1217], ["N", 0.6667, 0.6667, 0.1217], ["N", 0.8333, 1.0, 0.1217], ["N", 0.6667, 0.1667, 0.1217], ["N", 0.8333, 0.5, 0.1217], ["N", 0.0, 0.8333, 0.1217], ["N", 1.0, 0.3333, 0.1217], ["Ga", 0.1667, 0.6667, 0.1626], ["Ga", 0.3333, 1.0, 0.1626], ["Ga", 0.1667, 0.1667, 0.1626], ["Ga", 0.3333, 0.5, 0.1626], ["Ga", 0.5, 0.8333, 0.1626], ["Ga", 0.5, 0.3333, 0.1626], ["Ga", 0.6667, 0.6667, 0.1626], ["Ga", 0.8333, 1.0, 0.1626], ["Ga", 0.6667, 0.1667, 0.1626], ["Ga", 0.8333, 0.5, 0.1626], ["Ga", 0.0, 0.8333, 0.1626], ["Ga", 1.0, 0.3333, 0.1626], ["N", 0.0, 0.5, 0.1759], ["N", 0.1667, 0.8333, 0.1759], ["N", 0.0, 0.0, 0.1759], ["N", 0.1667, 0.3333, 0.1759], ["N", 0.3333, 0.6667, 0.1759], ["N", 0.3333, 0.1667, 0.1759], ["N", 0.5, 0.5, 0.1759], ["N", 0.6667, 0.8333, 0.1759], ["N", 0.5, 0.0, 0.1759], ["N", 0.6667, 0.3333, 0.1759], ["N", 0.8333, 0.6667, 0.1759], ["N", 0.8333, 0.1667, 0.1759], ["Ga", 0.0, 0.5, 0.2168], ["Ga", 0.1667, 0.8333, 0.2168], ["Ga", 0.0, 0.0, 0.2168], ["Ga", 0.1667, 0.3333, 0.2168], ["Ga", 0.3333, 0.6667, 0.2168], ["Ga", 0.3333, 0.1667, 0.2168], ["Ga", 0.5, 0.5, 0.2168], ["Ga", 0.6667, 0.8333, 0.2168], ["Ga", 0.5, 0.0, 0.2168], ["Ga", 0.6667, 0.3333, 0.2168], ["Ga", 0.8333, 0.6667, 0.2168], ["Ga", 0.8333, 0.1667, 0.2168], ["N", 0.1667, 0.6667, 0.2301], ["N", 0.3333, 1.0, 0.2301], ["N", 0.1667, 0.1667, 0.2301], ["N", 0.3333, 0.5, 0.2301], ["N", 0.5, 0.8333, 0.2301], ["N", 0.5, 0.3333, 0.2301], ["N", 0.6667, 0.6667, 0.2301], ["N", 0.8333, 1.0, 0.2301], ["N", 0.6667, 0.1667, 0.2301], ["N", 0.8333, 0.5, 0.2301], ["N", 0.0, 0.8333, 0.2301], ["N", 1.0, 0.3333, 0.2301], ["H", 0.3333, 1.0, 0.2514], ["H", 0.1667, 0.1667, 0.2514], ["H", 0.3333, 0.5, 0.2514], ["H", 0.5, 0.8333, 0.2514], ["H", 0.6667, 0.6667, 0.2514], ["H", 0.6667, 0.1667, 0.2514], ["H", 0.8333, 0.5, 0.2514], ["H", 0.0, 0.8333, 0.2514], ["H", 1.0, 0.3333, 0.2514], ["O", 0.7867, 0.1416, 0.9616], ["O", 0.5838, 0.2379, 0.7079], ["O", 0.1015, 0.2724, 0.9639], ["O", 0.634, 0.8207, 0.9631], ["Si", 0.632, 0.9352, 0.7232], ["Ga", 0.529, 0.359, 0.9447], ["Ga", 0.7925, 0.8999, 0.8863], ["Ga", 0.3164, 0.1771, 0.6703], ["O", 0.6025, 0.5554, 0.8247], ["O", 0.2924, 0.4208, 0.7253], ["O", 0.4755, 0.4836, 0.6234], ["Si", 0.0188, 0.7673, 0.8563], ["Si", 0.9275, 0.0622, 0.6993], ["O", 0.0096, 0.9687, 0.7047], ["O", 0.0686, 0.2858, 0.8294], ["O", 0.5369, 0.8643, 0.6957], ["Si", 0.3811, 0.7395, 0.7535], ["Ga", 0.8619, 0.7586, 0.7814], ["O", 0.5416, 0.1894, 0.8677], ["O", 0.0194, 0.5301, 0.9618], ["O", 0.3599, 0.554, 0.8729], ["O", 0.8369, 0.3375, 0.7992], ["O", 0.5395, 0.3016, 0.8071], ["N", 0.3463, 0.0321, 0.9089], ["O", 0.106, 0.0836, 0.8118], ["Si", 0.7175, 0.6965, 0.8402], ["O", 0.7839, 0.9593, 0.7148], ["N", 0.9418, 0.0424, 0.8632], ["O", 0.5104, 0.725, 0.9125], ["O", 0.9438, 0.4241, 0.627], ["Ga", 0.4945, 0.646, 0.9454], ["O", 0.1342, 0.2954, 0.886], ["O", 0.1688, 0.2935, 0.7777], ["N", 0.0631, 0.8811, 0.7739], ["O", 0.4398, 0.8292, 0.8734], ["O", 0.6246, 0.4899, 0.7161], ["O", 0.2883, 0.772, 0.6733], ["N", 0.9089, 0.1025, 0.6654], ["O", 0.6464, 0.3722, 0.6208], ["Si", 0.9054, 0.8061, 0.9408], ["O", 0.9772, 0.7627, 0.6725], ["O", 0.8081, 0.8159, 0.8143], ["Ga", 0.3412, 0.5318, 0.6413], ["O", 0.3149, 0.6815, 0.7224], ["N", 0.1701, 0.8312, 0.6213], ["O", 0.2122, 0.2544, 0.6802], ["O", 0.0719, 0.8933, 0.8774], ["Si", 0.4872, 0.149, 0.7935], ["O", 0.492, 0.3222, 0.9086], ["O", 0.7524, 0.74, 0.7528], ["O", 0.2161, 0.9734, 0.967], ["O", 0.5441, 0.5238, 0.9613], ["O", 0.7732, 0.4481, 0.6765], ["Si", 0.4992, 0.3524, 0.6343], ["O", 0.9197, 0.9388, 0.961], ["O", 0.3004, 0.1793, 0.8687], ["O", 0.9036, 0.3387, 0.88], ["Ga", 0.2197, 0.256, 0.9406], ["O", 0.0258, 0.2036, 0.7168], ["O", 0.5498, 0.8371, 0.7495], ["N", 0.4951, 0.3329, 0.6685], ["O", 0.8464, 0.6827, 0.8529], ["O", 0.8015, 0.796, 0.9169], ["Ga", 0.7087, 0.2165, 0.8788], ["O", 0.594, 0.0991, 0.8037], ["Si", 0.1736, 0.2651, 0.8102], ["O", 0.5016, 0.1647, 0.7597], ["Si", 0.4943, 0.4191, 0.8074], ["Ga", 0.9958, 0.5235, 0.8891], ["Ga", 0.9012, 0.012, 0.8245], ["O", 0.7664, 0.3524, 0.7483], ["Ga", 0.3737, 0.8855, 0.9012], ["O", 0.3324, 0.628, 0.9632], ["O", 0.153, 0.0871, 0.9217], ["O", 0.124, 0.8409, 0.7224], ["Ga", 0.851, 0.5049, 0.9465], ["Si", 0.1559, 0.9662, 0.8045], ["O", 0.3591, 0.2078, 0.6241], ["Si", 0.854, 0.0035, 0.6353], ["Si", 0.206, 0.9641, 0.9321], ["O", 0.0495, 0.8255, 0.9298], ["O", 0.8877, 0.1458, 0.6166], ["O", 0.665, 0.1824, 0.916], ["O", 0.0144, 0.5619, 0.7655], ["Si", 0.247, 0.4504, 0.896], ["O", 0.7702, 0.163, 0.8457], ["O", 0.3589, 0.2496, 0.9625], ["O", 0.4898, 0.4604, 0.7739], ["Ga", 0.3124, 0.4477, 0.7622], ["Ga", 0.1227, 0.7455, 0.7576], ["O", 0.3208, 0.4329, 0.9238], ["O", 0.1723, 0.3712, 0.6268], ["Si", 0.1968, 0.2674, 0.7138], ["Ga", 0.1886, 0.6184, 0.9417], ["Ga", 0.8228, 0.4836, 0.641], ["O", 0.3219, 0.0482, 0.8007], ["O", 0.3371, 0.3527, 0.8193], ["Ga", 0.651, 0.5533, 0.7508], ["O", 0.827, 0.0822, 0.8003], ["Ga", 0.3242, 0.8366, 0.6381], ["Ga", 0.973, 0.2336, 0.8632], ["O", 0.8709, 0.5366, 0.9106], ["O", 0.0688, 0.657, 0.863], ["Si", 0.76, 0.1746, 0.8118], ["N", 0.6854, 0.3401, 0.9604], ["O", 0.484, 0.9837, 0.6245], ["N", 0.6467, 0.7606, 0.8629], ["O", 0.7725, 0.0211, 0.9086], ["Si", 0.6294, 0.2095, 0.7379], ["O", 0.8551, 0.6468, 0.6227], ["O", 0.3888, 0.5982, 0.6757], ["O", 0.3056, 0.8243, 0.7645], ["O", 0.2264, 0.9936, 0.6751], ["Si", 0.6245, 0.3855, 0.6929], ["Ga", 0.0124, 0.811, 0.6362], ["Si", 0.4895, 0.7139, 0.8791], ["O", 0.0876, 0.8369, 0.8255], ["Ga", 0.1146, 0.9927, 0.7413], ["Si", 0.8562, 0.4497, 0.7747], ["O", 0.26, 0.7975, 0.931], ["Ga", 0.774, 0.9732, 0.9439], ["O", 0.1554, 0.5267, 0.9072], ["O", 0.5198, 0.0537, 0.9628], ["Si", 0.3807, 0.7258, 0.6912], ["Si", 0.089, 0.8823, 0.6919], ["Si", 0.4223, 0.184, 0.8885], ["O", 0.24, 0.1638, 0.7308], ["O", 0.7864, 0.5523, 0.7803], ["Ga", 0.9933, 0.284, 0.643], ["O", 0.8434, 0.6651, 0.9616], ["O", 0.3484, 0.6141, 0.7744], ["O", 0.6665, 0.0897, 0.7323], ["O", 0.3389, 0.673, 0.6216], ["O", 0.707, 0.8758, 0.6252], ["Ga", 0.1209, 0.079, 0.8804], ["O", 0.9735, 0.9611, 0.624], ["Si", 0.6621, 0.1744, 0.9487]]}, "structure_after_r2scan": {"lattice_angstrom": [[9.567, 5.524, 0.0], [-9.567, 5.524, 0.0], [0.0, 0.0, 47.927]], "sites_fractional": [["Ga", 0.9961, 0.4922, 0.5875], ["Ga", 0.1668, 0.8313, 0.5843], ["Ga", 0.996, 0.9934, 0.5841], ["Ga", 0.1655, 0.334, 0.5869], ["Ga", 0.332, 0.667, 0.5842], ["Ga", 0.3309, 0.1621, 0.5858], ["Ga", 0.4963, 0.4994, 0.5839], ["Ga", 0.6661, 0.8356, 0.5873], ["Ga", 0.4952, 0.9954, 0.5879], ["Ga", 0.6612, 0.3313, 0.5834], ["Ga", 0.8321, 0.6607, 0.5849], ["Ga", 0.8331, 0.1623, 0.5811], ["N", 0.1605, 0.658, 0.5719], ["N", 0.3341, 0.0011, 0.5712], ["N", 0.1634, 0.1653, 0.5738], ["N", 0.3299, 0.4971, 0.5719], ["N", 0.5015, 0.8327, 0.572], ["N", 0.4957, 0.3323, 0.571], ["N", 0.6658, 0.6663, 0.5735], ["N", 0.8311, 0.9936, 0.5702], ["N", 0.664, 0.1643, 0.5731], ["N", 0.8328, 0.4945, 0.5721], ["N", 0.9961, 0.8286, 0.5712], ["N", 0.0014, 0.3331, 0.5718], ["Ga", 0.1653, 0.665, 0.5314], ["Ga", 0.3341, 0.0005, 0.5313], ["Ga", 0.1666, 0.167, 0.5319], ["Ga", 0.3324, 0.4996, 0.5312], ["Ga", 0.501, 0.834, 0.5317], ["Ga", 0.4989, 0.3329, 0.5308], ["Ga", 0.667, 0.6678, 0.5318], ["Ga", 0.8327, 0.9978, 0.5304], ["Ga", 0.6647, 0.1654, 0.5315], ["Ga", 0.8344, 0.4997, 0.5312], ["Ga", 0.9999, 0.8328, 0.531], ["Ga", 0.0016, 0.3351, 0.5311], ["N", 0.0, 0.5, 0.5179], ["N", 0.1667, 0.8333, 0.5179], ["N", 0.0, 0.0, 0.5179], ["N", 0.1667, 0.3333, 0.5179], ["N", 0.3333, 0.6667, 0.5179], ["N", 0.3333, 0.1667, 0.5179], ["N", 0.5, 0.5, 0.5179], ["N", 0.6667, 0.8333, 0.5179], ["N", 0.5, 0.0, 0.5179], ["N", 0.6667, 0.3333, 0.5179], ["N", 0.8333, 0.6667, 0.5179], ["N", 0.8333, 0.1667, 0.5179], ["Ga", 0.0, 0.5, 0.477], ["Ga", 0.1667, 0.8333, 0.477], ["Ga", 0.0, 0.0, 0.477], ["Ga", 0.1667, 0.3333, 0.477], ["Ga", 0.3333, 0.6667, 0.477], ["Ga", 0.3333, 0.1667, 0.477], ["Ga", 0.5, 0.5, 0.477], ["Ga", 0.6667, 0.8333, 0.477], ["Ga", 0.5, 0.0, 0.477], ["Ga", 0.6667, 0.3333, 0.477], ["Ga", 0.8333, 0.6667, 0.477], ["Ga", 0.8333, 0.1667, 0.477], ["N", 0.1667, 0.6667, 0.4637], ["N", 0.3333, 1.0, 0.4637], ["N", 0.1667, 0.1667, 0.4637], ["N", 0.3333, 0.5, 0.4637], ["N", 0.5, 0.8333, 0.4637], ["N", 0.5, 0.3333, 0.4637], ["N", 0.6667, 0.6667, 0.4637], ["N", 0.8333, 1.0, 0.4637], ["N", 0.6667, 0.1667, 0.4637], ["N", 0.8333, 0.5, 0.4637], ["N", 0.0, 0.8333, 0.4637], ["N", 1.0, 0.3333, 0.4637], ["Ga", 0.1667, 0.6667, 0.4229], ["Ga", 0.3333, 1.0, 0.4229], ["Ga", 0.1667, 0.1667, 0.4229], ["Ga", 0.3333, 0.5, 0.4229], ["Ga", 0.5, 0.8333, 0.4229], ["Ga", 0.5, 0.3333, 0.4229], ["Ga", 0.6667, 0.6667, 0.4229], ["Ga", 0.8333, 1.0, 0.4229], ["Ga", 0.6667, 0.1667, 0.4229], ["Ga", 0.8333, 0.5, 0.4229], ["Ga", 0.0, 0.8333, 0.4229], ["Ga", 1.0, 0.3333, 0.4229], ["N", 0.0, 0.5, 0.4095], ["N", 0.1667, 0.8333, 0.4095], ["N", 0.0, 0.0, 0.4095], ["N", 0.1667, 0.3333, 0.4095], ["N", 0.3333, 0.6667, 0.4095], ["N", 0.3333, 0.1667, 0.4095], ["N", 0.5, 0.5, 0.4095], ["N", 0.6667, 0.8333, 0.4095], ["N", 0.5, 0.0, 0.4095], ["N", 0.6667, 0.3333, 0.4095], ["N", 0.8333, 0.6667, 0.4095], ["N", 0.8333, 0.1667, 0.4095], ["Ga", 0.0, 0.5, 0.3687], ["Ga", 0.1667, 0.8333, 0.3687], ["Ga", 0.0, 0.0, 0.3687], ["Ga", 0.1667, 0.3333, 0.3687], ["Ga", 0.3333, 0.6667, 0.3687], ["Ga", 0.3333, 0.1667, 0.3687], ["Ga", 0.5, 0.5, 0.3687], ["Ga", 0.6667, 0.8333, 0.3687], ["Ga", 0.5, 0.0, 0.3687], ["Ga", 0.6667, 0.3333, 0.3687], ["Ga", 0.8333, 0.6667, 0.3687], ["Ga", 0.8333, 0.1667, 0.3687], ["N", 0.1667, 0.6667, 0.3553], ["N", 0.3333, 1.0, 0.3553], ["N", 0.1667, 0.1667, 0.3553], ["N", 0.3333, 0.5, 0.3553], ["N", 0.5, 0.8333, 0.3553], ["N", 0.5, 0.3333, 0.3553], ["N", 0.6667, 0.6667, 0.3553], ["N", 0.8333, 1.0, 0.3553], ["N", 0.6667, 0.1667, 0.3553], ["N", 0.8333, 0.5, 0.3553], ["N", 0.0, 0.8333, 0.3553], ["N", 1.0, 0.3333, 0.3553], ["H", 0.3333, 1.0, 0.334], ["H", 0.1667, 0.1667, 0.334], ["H", 0.3333, 0.5, 0.334], ["H", 0.5, 0.8333, 0.334], ["H", 0.6667, 0.6667, 0.334], ["H", 0.6667, 0.1667, 0.334], ["H", 0.8333, 0.5, 0.334], ["H", 0.0, 0.8333, 0.334], ["H", 1.0, 0.3333, 0.334], ["Ga", 0.0069, 0.5078, 0.0011], ["Ga", 0.1762, 0.8534, 0.9994], ["Ga", 0.9962, 0.9989, 0.9985], ["Ga", 0.1626, 0.3271, 0.9987], ["Ga", 0.3355, 0.6668, 0.0015], ["Ga", 0.3289, 0.1606, 0.9969], ["Ga", 0.5025, 0.4982, 0.0004], ["Ga", 0.6632, 0.8325, 0.0012], ["Ga", 0.5036, 0.0064, 0.0008], ["Ga", 0.6688, 0.3348, 0.0011], ["Ga", 0.8338, 0.6694, 0.0015], ["Ga", 0.8345, 0.1703, 0.0005], ["N", 0.1722, 0.6786, 0.0124], ["N", 0.3418, 0.008, 0.015], ["N", 0.1642, 0.1606, 0.0128], ["N", 0.3326, 0.4958, 0.0129], ["N", 0.4989, 0.836, 0.0139], ["N", 0.5009, 0.3322, 0.0132], ["N", 0.6673, 0.6681, 0.0141], ["N", 0.8325, 0.0022, 0.013], ["N", 0.6715, 0.1714, 0.0148], ["N", 0.8369, 0.5037, 0.0134], ["N", 0.0014, 0.8359, 0.013], ["N", 0.001, 0.3379, 0.0132], ["Ga", 0.1678, 0.6695, 0.0538], ["Ga", 0.3348, 0.002, 0.0545], ["Ga", 0.1669, 0.1653, 0.0533], ["Ga", 0.333, 0.4983, 0.0538], ["Ga", 0.4998, 0.8344, 0.0544], ["Ga", 0.4993, 0.3322, 0.0537], ["Ga", 0.6665, 0.6666, 0.0545], ["Ga", 0.8339, 0.0006, 0.0539], ["Ga", 0.6671, 0.1672, 0.0546], ["Ga", 0.8334, 0.5001, 0.0543], ["Ga", 0.0008, 0.8345, 0.0539], ["Ga", 0.0002, 0.3335, 0.054], ["N", 0.0, 0.5, 0.0675], ["N", 0.1667, 0.8333, 0.0675], ["N", 0.0, 0.0, 0.0675], ["N", 0.1667, 0.3333, 0.0675], ["N", 0.3333, 0.6667, 0.0675], ["N", 0.3333, 0.1667, 0.0675], ["N", 0.5, 0.5, 0.0675], ["N", 0.6667, 0.8333, 0.0675], ["N", 0.5, 0.0, 0.0675], ["N", 0.6667, 0.3333, 0.0675], ["N", 0.8333, 0.6667, 0.0675], ["N", 0.8333, 0.1667, 0.0675], ["Ga", 0.0, 0.5, 0.1084], ["Ga", 0.1667, 0.8333, 0.1084], ["Ga", 0.0, 0.0, 0.1084], ["Ga", 0.1667, 0.3333, 0.1084], ["Ga", 0.3333, 0.6667, 0.1084], ["Ga", 0.3333, 0.1667, 0.1084], ["Ga", 0.5, 0.5, 0.1084], ["Ga", 0.6667, 0.8333, 0.1084], ["Ga", 0.5, 0.0, 0.1084], ["Ga", 0.6667, 0.3333, 0.1084], ["Ga", 0.8333, 0.6667, 0.1084], ["Ga", 0.8333, 0.1667, 0.1084], ["N", 0.1667, 0.6667, 0.1217], ["N", 0.3333, 1.0, 0.1217], ["N", 0.1667, 0.1667, 0.1217], ["N", 0.3333, 0.5, 0.1217], ["N", 0.5, 0.8333, 0.1217], ["N", 0.5, 0.3333, 0.1217], ["N", 0.6667, 0.6667, 0.1217], ["N", 0.8333, 1.0, 0.1217], ["N", 0.6667, 0.1667, 0.1217], ["N", 0.8333, 0.5, 0.1217], ["N", 0.0, 0.8333, 0.1217], ["N", 1.0, 0.3333, 0.1217], ["Ga", 0.1667, 0.6667, 0.1626], ["Ga", 0.3333, 1.0, 0.1626], ["Ga", 0.1667, 0.1667, 0.1626], ["Ga", 0.3333, 0.5, 0.1626], ["Ga", 0.5, 0.8333, 0.1626], ["Ga", 0.5, 0.3333, 0.1626], ["Ga", 0.6667, 0.6667, 0.1626], ["Ga", 0.8333, 1.0, 0.1626], ["Ga", 0.6667, 0.1667, 0.1626], ["Ga", 0.8333, 0.5, 0.1626], ["Ga", 0.0, 0.8333, 0.1626], ["Ga", 1.0, 0.3333, 0.1626], ["N", 0.0, 0.5, 0.1759], ["N", 0.1667, 0.8333, 0.1759], ["N", 0.0, 0.0, 0.1759], ["N", 0.1667, 0.3333, 0.1759], ["N", 0.3333, 0.6667, 0.1759], ["N", 0.3333, 0.1667, 0.1759], ["N", 0.5, 0.5, 0.1759], ["N", 0.6667, 0.8333, 0.1759], ["N", 0.5, 0.0, 0.1759], ["N", 0.6667, 0.3333, 0.1759], ["N", 0.8333, 0.6667, 0.1759], ["N", 0.8333, 0.1667, 0.1759], ["Ga", 0.0, 0.5, 0.2168], ["Ga", 0.1667, 0.8333, 0.2168], ["Ga", 0.0, 0.0, 0.2168], ["Ga", 0.1667, 0.3333, 0.2168], ["Ga", 0.3333, 0.6667, 0.2168], ["Ga", 0.3333, 0.1667, 0.2168], ["Ga", 0.5, 0.5, 0.2168], ["Ga", 0.6667, 0.8333, 0.2168], ["Ga", 0.5, 0.0, 0.2168], ["Ga", 0.6667, 0.3333, 0.2168], ["Ga", 0.8333, 0.6667, 0.2168], ["Ga", 0.8333, 0.1667, 0.2168], ["N", 0.1667, 0.6667, 0.2301], ["N", 0.3333, 1.0, 0.2301], ["N", 0.1667, 0.1667, 0.2301], ["N", 0.3333, 0.5, 0.2301], ["N", 0.5, 0.8333, 0.2301], ["N", 0.5, 0.3333, 0.2301], ["N", 0.6667, 0.6667, 0.2301], ["N", 0.8333, 1.0, 0.2301], ["N", 0.6667, 0.1667, 0.2301], ["N", 0.8333, 0.5, 0.2301], ["N", 0.0, 0.8333, 0.2301], ["N", 1.0, 0.3333, 0.2301], ["H", 0.3333, 1.0, 0.2514], ["H", 0.1667, 0.1667, 0.2514], ["H", 0.3333, 0.5, 0.2514], ["H", 0.5, 0.8333, 0.2514], ["H", 0.6667, 0.6667, 0.2514], ["H", 0.6667, 0.1667, 0.2514], ["H", 0.8333, 0.5, 0.2514], ["H", 0.0, 0.8333, 0.2514], ["H", 1.0, 0.3333, 0.2514], ["O", 0.7838, 0.1401, 0.9619], ["O", 0.5704, 0.2432, 0.7097], ["O", 0.0998, 0.2672, 0.9637], ["O", 0.6304, 0.8176, 0.9632], ["Si", 0.622, 0.9342, 0.7228], ["Ga", 0.526, 0.3591, 0.9447], ["Ga", 0.7912, 0.896, 0.8871], ["Ga", 0.3153, 0.1827, 0.6758], ["O", 0.6002, 0.5545, 0.8255], ["O", 0.2787, 0.4202, 0.7278], ["O", 0.4708, 0.4807, 0.6238], ["Si", 0.0139, 0.7571, 0.8563], ["Si", 0.9184, 0.0605, 0.7], ["O", 0.0011, 0.9681, 0.7058], ["O", 0.0694, 0.2824, 0.8331], ["O", 0.5259, 0.8595, 0.6956], ["Si", 0.3731, 0.7399, 0.7542], ["Ga", 0.8564, 0.7573, 0.783], ["O", 0.5433, 0.1969, 0.8684], ["O", 0.0189, 0.5362, 0.9621], ["O", 0.3582, 0.5565, 0.8741], ["O", 0.8318, 0.3376, 0.8007], ["O", 0.536, 0.3001, 0.8073], ["N", 0.3502, 0.039, 0.9097], ["O", 0.1039, 0.0824, 0.8133], ["Si", 0.7138, 0.6956, 0.8411], ["O", 0.7734, 0.9562, 0.7147], ["N", 0.944, 0.0368, 0.8649], ["O", 0.5068, 0.7331, 0.9133], ["O", 0.9391, 0.4223, 0.6277], ["Ga", 0.4851, 0.6394, 0.9449], ["O", 0.135, 0.2991, 0.8902], ["O", 0.1629, 0.2958, 0.7806], ["N", 0.0571, 0.8803, 0.7751], ["O", 0.4397, 0.8337, 0.8734], ["O", 0.6229, 0.4985, 0.7165], ["O", 0.2775, 0.7663, 0.6737], ["N", 0.9058, 0.1011, 0.6657], ["O", 0.6427, 0.3706, 0.6216], ["Si", 0.9036, 0.804, 0.9413], ["O", 0.9728, 0.7658, 0.6731], ["O", 0.8047, 0.8167, 0.8157], ["Ga", 0.3369, 0.5282, 0.642], ["O", 0.3058, 0.6795, 0.7232], ["N", 0.1673, 0.83, 0.6221], ["O", 0.2065, 0.2579, 0.6827], ["O", 0.0765, 0.8798, 0.8783], ["Si", 0.483, 0.1454, 0.7947], ["O", 0.4874, 0.3284, 0.9084], ["O", 0.7496, 0.7424, 0.7541], ["O", 0.2164, 0.9724, 0.9678], ["O", 0.5424, 0.5241, 0.9616], ["O", 0.7684, 0.4487, 0.6774], ["Si", 0.4926, 0.3475, 0.6348], ["O", 0.9165, 0.9354, 0.9616], ["O", 0.2953, 0.1762, 0.8691], ["O", 0.9016, 0.3297, 0.8834], ["Ga", 0.2162, 0.2531, 0.9394], ["O", 0.0131, 0.2008, 0.7182], ["O", 0.5413, 0.8401, 0.7497], ["N", 0.4902, 0.3351, 0.6692], ["O", 0.8421, 0.681, 0.8538], ["O", 0.7998, 0.7912, 0.9173], ["Ga", 0.7066, 0.2144, 0.8796], ["O", 0.5913, 0.0979, 0.8051], ["Si", 0.1719, 0.2641, 0.8128], ["O", 0.4925, 0.1554, 0.7608], ["Si", 0.4918, 0.4182, 0.8081], ["Ga", 0.9919, 0.5177, 0.8892], ["Ga", 0.9008, 0.0135, 0.8262], ["O", 0.7557, 0.3484, 0.75], ["Ga", 0.3868, 0.8999, 0.9017], ["O", 0.3295, 0.6357, 0.9633], ["O", 0.1499, 0.08, 0.9221], ["O", 0.1148, 0.84, 0.7235], ["Ga", 0.848, 0.5035, 0.9464], ["Si", 0.1519, 0.9643, 0.8056], ["O", 0.3587, 0.205, 0.6235], ["Si", 0.8502, 0.0027, 0.6356], ["Si", 0.2096, 0.9553, 0.9329], ["O", 0.048, 0.8211, 0.9313], ["O", 0.8834, 0.1451, 0.617], ["O", 0.6538, 0.1678, 0.9162], ["O", 0.0058, 0.5606, 0.7662], ["Si", 0.2472, 0.4574, 0.8979], ["O", 0.7673, 0.1614, 0.8472], ["O", 0.3562, 0.2494, 0.9623], ["O", 0.4847, 0.4612, 0.7749], ["Ga", 0.3056, 0.4486, 0.7646], ["Ga", 0.114, 0.7441, 0.7583], ["O", 0.3234, 0.4438, 0.9259], ["O", 0.1683, 0.3691, 0.627], ["Si", 0.1843, 0.2678, 0.7161], ["Ga", 0.1873, 0.6304, 0.9421], ["Ga", 0.8178, 0.4822, 0.6419], ["O", 0.3183, 0.0446, 0.8025], ["O", 0.3365, 0.3518, 0.8209], ["Ga", 0.6462, 0.556, 0.7518], ["O", 0.8279, 0.0849, 0.8019], ["Ga", 0.3209, 0.8342, 0.6388], ["Ga", 0.9754, 0.2271, 0.8672], ["O", 0.8689, 0.5353, 0.9105], ["O", 0.0552, 0.6387, 0.8608], ["Si", 0.7576, 0.1744, 0.8134], ["N", 0.6828, 0.3378, 0.9601], ["O", 0.4809, 0.9801, 0.6249], ["N", 0.6437, 0.7594, 0.864], ["O", 0.777, 0.0214, 0.9093], ["Si", 0.6195, 0.2076, 0.7386], ["O", 0.8533, 0.646, 0.6232], ["O", 0.3772, 0.5915, 0.6767], ["O", 0.2967, 0.8237, 0.7651], ["O", 0.2225, 0.9976, 0.6772], ["Si", 0.6202, 0.3908, 0.6938], ["Ga", 0.0101, 0.8117, 0.6369], ["Si", 0.4873, 0.7172, 0.8796], ["O", 0.082, 0.8325, 0.8259], ["Ga", 0.1036, 0.9906, 0.7426], ["Si", 0.8484, 0.4477, 0.7759], ["O", 0.2628, 0.8113, 0.9314], ["Ga", 0.7711, 0.9703, 0.9444], ["O", 0.1576, 0.5375, 0.908], ["O", 0.517, 0.0518, 0.9637], ["Si", 0.3702, 0.7205, 0.6919], ["Si", 0.0825, 0.8839, 0.6931], ["Si", 0.4212, 0.1886, 0.8887], ["O", 0.2288, 0.1634, 0.7326], ["O", 0.7791, 0.551, 0.7814], ["Ga", 0.9891, 0.2825, 0.6435], ["O", 0.8395, 0.6621, 0.9619], ["O", 0.3443, 0.6176, 0.7756], ["O", 0.6572, 0.0905, 0.7304], ["O", 0.3369, 0.6707, 0.6222], ["O", 0.7033, 0.8748, 0.6253], ["Ga", 0.1192, 0.0623, 0.8816], ["O", 0.9694, 0.9598, 0.6241], ["Si", 0.6579, 0.1709, 0.949]]}, "definitions": "The barrier for holes is the channel's valence edge less the insulator's, and that for electrons is the insulator's conduction edge less the channel's. By our own rule, the glass's valence edge passes over one filled level for every 20 anions, which in oxides usually puts it 0.2 to 0.7 eV under the highest, and with nitrogen can put it further. Its conduction edge passes over up to as many empty levels that are spread over fewer than ten atoms.", "run_times": ["r²SCAN and HSE06 on the channel's crystal (4 atoms): 11 s on 16 vCPUs (Intel Xeon).", "melt, quench and vibrations of the glass with PET-MAD, 6 runs (123 atoms): 1,172 to 3,433 s each on 4 vCPUs (AMD EPYC, Intel Xeon).", "r²SCAN relaxation of the glass in the DFT code, 6 runs (123 atoms): 211 to 495 s each on 16 vCPUs (AMD EPYC, Intel Xeon).", "levels of the glass in the DFT code, once with HSE06 and twice with dielectric-dependent PBE0, 6 runs (123 atoms): 395 to 811 s each on 16 vCPUs (AMD EPYC, Intel Xeon).", "melt and quench of the insulator on the channel with PET-MAD, 10 runs (305 atoms): 1,363 to 1,988 s each on 16 vCPUs (AMD EPYC).", "r²SCAN relaxation of the stack in the DFT code, 10 runs (395 atoms): 344 to 1,067 s each on 16 vCPUs (Intel Xeon)."]}